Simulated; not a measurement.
{"material": "TiN(001) on TaN(10−11) (ε-TaN structure)", "family": "metal films on conducting carbides and nitrides", "design": {"metal": "TiN(001)", "substrate": "epsilon-TaN(10-11)"}, "interface": "TiN(001) on TaN(10−11) (ε-TaN structure)", "metal_structure": "rock salt", "model": "A clean film on a clean face, at 0 K. It is strained to a common cell with at least six of its atoms to a layer, and never to a smaller one or a multiple of that, even where the two lattices match, so it usually meets the face at many different sites. The work of adhesion is the work to part them, or twice the metal's surface energy if that is less. The contact angle follows from it by the Young–Dupré equation.", "method": "r²SCAN+rVV10 with PAW at 450 eV, in the DFT code. The learned potential PET-MAD searched for the face's reconstruction and the film's placing, and DFT relaxed the lowest that it found, with the ceramic's lower half held and the film's outer layers rigid. There is no dipole correction. Each material's crystal and surface energy, and an insulator's band edges, were calculated once beforehand, and aren't among this design's timed runs.", "check_against_measurements": {"summary": "The work of adhesion was compared with published wetting, mostly read at second hand (Samsonov 1980, Xiao 1996, Nicholas 1998, Frage 2002, and others). Nearly all is of liquid drops, whose works were divided by 0.78, the median ratio of the liquids' measured tensions to the calculated surface energies. Only six pairs on these crystals were scored, too few for a verdict. Changes between Ag, Cu, Co and Ni on TiN were 0.89 J/m² off, against 1.68 for predicting none. The one change of substrate was 2.7 J/m² off, against a single doubtful angle for Co on ZrN, so the least change is supported only for a change of metal. On TiN and TiC, Ag, Cu, Co and Sn came out 0.5 to 1.2 J/m² too high. Pairs that reacted in the laboratory or were disputed were left out, though some are allowed here, such as Co on TiC. The angle was not scored, and the height is unchecked. Those six are all on the rock salt structure. Two that were found later, Cu on Mo₂C and Ag on Ti₂SnC, were missed by 0.1 and 0.2 J/m². The second was calculated to wet fully, so its value is just twice silver's surface energy. The other structures are unchecked, as are films of Sb, Bi and compounds.", "properties": {"work of adhesion": {"bar": "missed, with an error in a change of 1.30 J/m² where at most 0.45 was allowed, on 4 independent changes where 8 were needed", "least_change_taken_as_resolved": "1.5 J/m²"}}}, "warnings": ["The film is perfectly ordered, and none of its elements is let gather at a face. Its contact angle is only formal."], "work_of_adhesion_J_per_m2": 2.57, "work_to_part_J_per_m2": 2.57, "work_to_part_before_sides_relax_J_per_m2": 3.62, "work_to_part_by_PET_MAD_J_per_m2": 1.67, "contact_angle_degrees": 64, "metal_surface_energy_J_per_m2": 1.78, "ceramic_surface_energy_mean_of_both_faces_J_per_m2": 2.94, "first_layer_above_highest_ceramic_atom_angstrom": 1.77, "first_layer_to_nearest_ceramic_atom": {"N–N": {"least_angstrom": 2.36, "mean_angstrom": 2.76}, "N–Ta": {"least_angstrom": 2.12, "mean_angstrom": 2.72}, "Ti–N": {"least_angstrom": 1.97, "mean_angstrom": 2.65}, "Ti–Ta": {"least_angstrom": 2.67, "mean_angstrom": 2.94}}, "in_the_top_angstrom_of_a_cell_of_the_bare_face": "2 N and 2 Ta", "area_angstrom2": 83.3, "film_principal_strains": [0.0563, -0.0184], "angle_as_laid_between_film_shortest_in_plane_bond_and_face_shortest_repeat_degrees": 7.8, "k_mesh": [3, 3, 1], "crystals": ["TaN is indexed in P-62m, with a = 5.189 Å, c = 2.904 Å, as DFT relaxed it. It started from the Crystallography Open Database's entry 2106407, which PET-MAD relaxed first."], "structure_relaxed_by_PET_MAD": {"cell_angstrom": [[-8.21, 4.669, 0.0], [-1.418, -9.338, 0.0], [0.0, 0.0, 28.166]], "elements": ["N", "N", "N", "Ta", "Ta", "Ta", "Ta", "Ta", "Ta", "N", "N", "N", "Ta", "Ta", "Ta", "N", "N", "N", "N", "N", "N", "Ta", "Ta", "Ta", "Ta", "Ta", "Ta", "N", "N", "N", "Ta", "Ta", "Ta", "N", "N", "N", "N", "N", "N", "Ta", "Ta", "Ta", "Ta", "Ta", "Ta", "N", "N", "N", "Ta", "Ta", "Ta", "N", "N", "N", "N", "N", "N", "Ta", "Ta", "Ta", "Ta", "Ta", "Ta", "N", "N", "N", "Ta", "Ta", "Ta", "N", "N", "N", "Ti", "Ti", "Ti", "Ti", "Ti", "Ti", "Ti", "Ti", "Ti", "N", "N", "N", "N", "N", "N", "N", "N", "N", "Ti", "Ti", "Ti", "Ti", "Ti", "Ti", "Ti", "Ti", "Ti", "N", "N", "N", "N", "N", "N", "N", "N", "N", "Ti", "Ti", "Ti", "Ti", "Ti", "Ti", "Ti", "Ti", "Ti", "N", "N", "N", "N", "N", "N", "N", "N", "N", "Ti", "Ti", "Ti", "Ti", "Ti", "Ti", "Ti", "Ti", "Ti", "N", "N", "N", "N", "N", "N", "N", "N", "N"], "positions_angstrom": [[-1.563, -7.619, 5.5], [-6.091, 1.719, 5.5], [-3.827, -2.95, 5.5], [-5.712, -2.812, 6.058], [-3.448, -7.481, 6.058], [-7.976, 1.857, 6.058], [-8.869, -1.421, 6.386], [-6.605, -6.09, 6.386], [-2.923, -1.421, 6.386], [-7.35, -4.224, 6.328], [-3.667, 0.445, 6.328], [-1.403, -4.224, 6.328], [-9.414, -4.6, 6.712], [-5.731, 0.069, 6.712], [-3.467, -4.6, 6.712], [-7.045, -1.648, 7.314], [-4.781, -6.317, 7.314], [-1.099, -1.648, 7.314], [-5.132, -3.621, 7.854], [-2.868, -8.29, 7.854], [-7.396, 1.048, 7.854], [-7.23, -3.505, 8.384], [-3.547, 1.164, 8.384], [-1.283, -3.505, 8.384], [-1.988, -6.717, 8.793], [-6.516, 2.621, 8.793], [-4.252, -2.048, 8.793], [-2.885, -4.896, 8.791], [-8.832, -4.896, 8.791], [-5.149, -0.227, 8.791], [-7.224, -0.623, 9.193], [-4.96, -5.292, 9.193], [-1.278, -0.623, 9.193], [-8.424, -2.334, 9.752], [-4.741, 2.336, 9.752], [-2.477, -2.334, 9.752], [-6.556, -4.294, 10.287], [-2.871, 0.342, 10.3], [-8.808, 0.382, 10.293], [-8.65, -4.183, 10.862], [-4.959, 0.465, 10.847], [-2.692, -4.186, 10.833], [-5.701, -2.735, 11.253], [-3.408, -7.438, 11.252], [-7.95, 1.933, 11.28], [-6.557, -0.907, 11.265], [-4.275, -5.612, 11.206], [-0.609, -0.918, 11.306], [-8.638, -1.28, 11.665], [-6.38, -5.985, 11.611], [-2.694, -1.331, 11.714], [-1.635, -7.666, 12.216], [-6.159, 1.661, 12.181], [-3.93, -3.04, 12.17], [-2.003, -4.942, 12.704], [-7.94, -4.913, 12.744], [-4.293, -0.372, 12.778], [-6.378, -0.199, 13.324], [-4.144, -4.938, 13.233], [-0.496, -0.197, 13.371], [-7.173, -3.311, 13.738], [-3.444, 1.265, 13.629], [-1.178, -3.434, 13.846], [-8.005, -1.447, 13.771], [-5.677, -6.302, 13.562], [-2.089, -1.623, 13.89], [-1.851, -6.577, 14.113], [-6.317, 2.757, 14.041], [-4.157, -2.173, 14.104], [-5.391, -3.813, 14.367], [-3.092, -8.197, 14.449], [-7.489, 1.097, 14.531], [-6.696, -10.391, 16.45], [-9.417, -9.895, 15.872], [-12.444, -9.406, 16.285], [-6.124, -7.407, 16.471], [-9.062, -7.042, 16.376], [-11.919, -6.2, 16.33], [-7.086, -13.619, 16.292], [-8.583, -3.898, 16.316], [-11.546, -3.21, 16.392], [-8.348, -11.788, 16.341], [-11.201, -11.248, 16.235], [-4.498, -6.08, 16.414], [-7.804, -8.742, 16.582], [-10.808, -8.12, 16.279], [-5.404, -12.154, 16.283], [-7.379, -5.707, 16.212], [-10.253, -5.073, 16.415], [-4.95, -9.158, 16.404], [-5.421, -12.298, 18.397], [-8.352, -11.79, 18.405], [-11.191, -11.232, 18.375], [-4.932, -9.196, 18.493], [-7.875, -8.734, 18.529], [-10.753, -8.188, 18.438], [-4.467, -6.041, 18.466], [-7.372, -5.574, 18.405], [-10.247, -5.062, 18.468], [-6.632, -10.516, 18.479], [-9.546, -9.987, 18.422], [-12.418, -9.444, 18.397], [-6.158, -7.381, 18.485], [-9.055, -6.894, 18.454], [-11.945, -6.342, 18.42], [-7.112, -13.593, 18.415], [-8.583, -3.759, 18.403], [-11.458, -3.221, 18.468], [-6.633, -10.499, 20.554], [-9.527, -9.98, 20.554], [-12.422, -9.461, 20.554], [-6.16, -7.386, 20.554], [-9.054, -6.867, 20.554], [-11.949, -6.348, 20.554], [-7.106, -13.611, 20.554], [-8.582, -3.754, 20.554], [-11.476, -3.236, 20.554], [-8.316, -11.796, 20.554], [-11.211, -11.277, 20.554], [-4.476, -6.089, 20.554], [-7.844, -8.683, 20.554], [-10.738, -8.164, 20.554], [-5.422, -12.314, 20.554], [-7.371, -5.57, 20.554], [-10.265, -5.052, 20.554], [-4.949, -9.202, 20.554], [-5.422, -12.314, 22.666], [-8.316, -11.796, 22.666], [-11.211, -11.277, 22.666], [-4.949, -9.202, 22.666], [-7.844, -8.683, 22.666], [-10.738, -8.164, 22.666], [-4.476, -6.089, 22.666], [-7.371, -5.57, 22.666], [-10.265, -5.052, 22.666], [-6.633, -10.499, 22.666], [-9.527, -9.98, 22.666], [-12.422, -9.461, 22.666], [-6.16, -7.386, 22.666], [-9.054, -6.867, 22.666], [-11.949, -6.348, 22.666], [-7.106, -13.611, 22.666], [-8.582, -3.754, 22.666], [-11.476, -3.236, 22.666]]}, "structure_relaxed_by_DFT": {"cell_angstrom": [[-8.21, 4.669, 0.0], [-1.418, -9.338, 0.0], [0.0, 0.0, 28.166]], "elements": ["N", "N", "N", "Ta", "Ta", "Ta", "Ta", "Ta", "Ta", "N", "N", "N", "Ta", "Ta", "Ta", "N", "N", "N", "N", "N", "N", "Ta", "Ta", "Ta", "Ta", "Ta", "Ta", "N", "N", "N", "Ta", "Ta", "Ta", "N", "N", "N", "N", "N", "N", "Ta", "Ta", "Ta", "Ta", "Ta", "Ta", "N", "N", "N", "Ta", "Ta", "Ta", "N", "N", "N", "N", "N", "N", "Ta", "Ta", "Ta", "Ta", "Ta", "Ta", "N", "N", "N", "Ta", "Ta", "Ta", "N", "N", "N", "Ti", "Ti", "Ti", "Ti", "Ti", "Ti", "Ti", "Ti", "Ti", "N", "N", "N", "N", "N", "N", "N", "N", "N", "Ti", "Ti", "Ti", "Ti", "Ti", "Ti", "Ti", "Ti", "Ti", "N", "N", "N", "N", "N", "N", "N", "N", "N", "Ti", "Ti", "Ti", "Ti", "Ti", "Ti", "Ti", "Ti", "Ti", "N", "N", "N", "N", "N", "N", "N", "N", "N", "Ti", "Ti", "Ti", "Ti", "Ti", "Ti", "Ti", "Ti", "Ti", "N", "N", "N", "N", "N", "N", "N", "N", "N"], "positions_angstrom": [[-1.563, -7.619, 5.5], [-6.091, 1.719, 5.5], [-3.827, -2.95, 5.5], [-5.712, -2.812, 6.058], [-3.448, -7.481, 6.058], [-7.976, 1.857, 6.058], [-8.869, -1.421, 6.386], [-6.605, -6.09, 6.386], [-2.923, -1.421, 6.386], [-7.35, -4.224, 6.328], [-3.667, 0.445, 6.328], [-1.403, -4.224, 6.328], [-9.414, -4.6, 6.712], [-5.731, 0.069, 6.712], [-3.467, -4.6, 6.712], [-7.045, -1.648, 7.314], [-4.781, -6.317, 7.314], [-1.099, -1.648, 7.314], [-5.132, -3.621, 7.854], [-2.868, -8.29, 7.854], [-7.396, 1.048, 7.854], [-7.23, -3.505, 8.384], [-3.547, 1.164, 8.384], [-1.283, -3.505, 8.384], [-1.988, -6.717, 8.793], [-6.516, 2.621, 8.793], [-4.252, -2.048, 8.793], [-2.885, -4.896, 8.791], [-8.832, -4.896, 8.791], [-5.149, -0.227, 8.791], [-7.224, -0.623, 9.193], [-4.96, -5.292, 9.193], [-1.278, -0.623, 9.193], [-8.424, -2.334, 9.752], [-4.741, 2.336, 9.752], [-2.477, -2.334, 9.752], [-6.561, -4.302, 10.274], [-2.872, 0.339, 10.282], [-8.812, 0.37, 10.278], [-8.651, -4.18, 10.843], [-4.957, 0.465, 10.833], [-2.688, -4.191, 10.818], [-5.69, -2.731, 11.226], [-3.407, -7.43, 11.217], [-7.944, 1.932, 11.252], [-6.562, -0.901, 11.24], [-4.289, -5.598, 11.193], [-0.62, -0.906, 11.279], [-8.646, -1.288, 11.644], [-6.387, -5.982, 11.604], [-2.704, -1.328, 11.685], [-1.634, -7.683, 12.183], [-6.155, 1.647, 12.166], [-3.917, -3.049, 12.153], [-2.001, -4.967, 12.676], [-7.963, -4.933, 12.712], [-4.295, -0.368, 12.748], [-6.375, -0.205, 13.308], [-4.136, -4.955, 13.214], [-0.49, -0.221, 13.34], [-7.145, -3.33, 13.691], [-3.439, 1.276, 13.615], [-1.17, -3.436, 13.766], [-7.988, -1.484, 13.724], [-5.69, -6.276, 13.558], [-2.092, -1.619, 13.832], [-1.854, -6.603, 14.072], [-6.329, 2.748, 14.017], [-4.146, -2.183, 14.077], [-5.354, -3.814, 14.347], [-3.056, -8.216, 14.402], [-7.516, 1.071, 14.495], [-6.721, -10.416, 16.397], [-9.459, -9.884, 15.816], [-12.446, -9.4, 16.185], [-6.141, -7.431, 16.387], [-9.07, -7.034, 16.294], [-11.898, -6.228, 16.306], [-7.134, -13.707, 16.207], [-8.571, -3.917, 16.25], [-11.57, -3.206, 16.324], [-8.356, -11.814, 16.27], [-11.208, -11.255, 16.179], [-4.511, -6.104, 16.334], [-7.796, -8.741, 16.505], [-10.824, -8.101, 16.23], [-5.409, -12.137, 16.23], [-7.378, -5.731, 16.185], [-10.261, -5.079, 16.366], [-4.964, -9.197, 16.292], [-5.426, -12.298, 18.313], [-8.36, -11.829, 18.318], [-11.192, -11.246, 18.288], [-4.935, -9.2, 18.4], [-7.894, -8.751, 18.452], [-10.761, -8.193, 18.362], [-4.441, -6.052, 18.38], [-7.384, -5.614, 18.33], [-10.26, -5.056, 18.388], [-6.643, -10.524, 18.4], [-9.55, -9.997, 18.32], [-12.425, -9.452, 18.31], [-6.158, -7.395, 18.389], [-9.059, -6.888, 18.378], [-11.95, -6.345, 18.351], [-7.114, -13.614, 18.325], [-8.584, -3.779, 18.323], [-11.464, -3.229, 18.383], [-6.633, -10.508, 20.468], [-9.528, -9.989, 20.468], [-12.422, -9.471, 20.468], [-6.161, -7.396, 20.468], [-9.055, -6.877, 20.468], [-11.949, -6.358, 20.468], [-7.106, -13.621, 20.468], [-8.582, -3.764, 20.468], [-11.477, -3.245, 20.468], [-8.317, -11.805, 20.468], [-11.211, -11.286, 20.468], [-4.477, -6.098, 20.468], [-7.844, -8.692, 20.468], [-10.739, -8.174, 20.468], [-5.423, -12.324, 20.468], [-7.371, -5.58, 20.468], [-10.266, -5.061, 20.468], [-4.95, -9.211, 20.468], [-5.423, -12.324, 22.58], [-8.317, -11.805, 22.58], [-11.212, -11.286, 22.58], [-4.95, -9.211, 22.58], [-7.844, -8.692, 22.58], [-10.739, -8.174, 22.58], [-4.477, -6.098, 22.58], [-7.371, -5.58, 22.58], [-10.266, -5.061, 22.58], [-6.633, -10.508, 22.58], [-9.528, -9.989, 22.58], [-12.422, -9.471, 22.58], [-6.161, -7.396, 22.58], [-9.055, -6.877, 22.58], [-11.949, -6.358, 22.58], [-7.106, -13.621, 22.58], [-8.582, -3.764, 22.58], [-11.477, -3.245, 22.58]]}, "run_times": ["search of a film's placings with PET-MAD (144 atoms): 65 s on 16 vCPUs (Intel Xeon).", "r²SCAN+rVV10 relaxation of a slab, 5 runs (72 to 144 atoms): 33 to 381 s each on 16 vCPUs (AMD EPYC, Intel Xeon)."]}